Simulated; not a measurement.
{"formula": "Sn", "space_group": "Fd-3m", "property": "a first look at the phonon spectrum and its stability", "method": {"name": "harmonic phonons in a learned potential, starting from the crystal as relaxed in r²SCAN", "program": "the learned potential PET-OMAD", "settings": {"potential": "PET-OMAD"}, "run_in": "PET-OMAD", "by_quantity": ["standard entropy: PET-OMAD, harmonic, on a structure that the potential relaxed and DFT didn't, at 298 K", "heat capacity: PET-OMAD, harmonic, at constant volume, on a structure that the potential relaxed and DFT didn't, at 298 K", "highest phonon at Γ without LO–TO splitting: PET-OMAD, harmonic, on a structure that the potential relaxed and DFT didn't"], "in_general": "The potential, and not DFT, relaxes the crystal. Force constants come from moving each atom in a supercell. A potential has no electric fields or spins, so the LO–TO splitting is missing. In PET-MAD, 14 of 217 non-magnetic crystals known at room temperature have imaginary modes, and nine in ten of the stable ones' entropies lie within 8% of measured ones (CRC Handbook; Robie and Hemingway, 1995). The potential gives the forces, and no DFT is run. Our own scripts relax the crystal, and find the force constants and frequencies at the calculated wavevectors. phonopy interpolates, and the scripts sum over its modes."}, "notes": ["Dispersion: every mode's frequency in cm⁻¹ along three lines from Γ, in the reciprocal axes of the conventional cell, up to the wave that doubles the primitive cell. A point with * is interpolated."], "values": {"has_no_imaginary_phonon_by_a_learned_potential": true, "lowest_optical_phonon_at_Γ_(negative_if_imaginary)_by_a_learned_potential_in_cm⁻¹": 183, "highest_phonon_at_Γ_without_the_LO_shift_by_a_learned_potential_in_cm⁻¹": 183, "lowest_phonon_among_the_waves_that_double_the_cell_(negative_if_imaginary)_by_a_learned_potential_in_cm⁻¹": 32, "most_imaginary_phonon_(negative_or_0_if_there_is_none)_by_a_learned_potential_in_cm⁻¹": 0, "top_of_the_phonon_spectrum_by_a_learned_potential_in_cm⁻¹": 183, "mean_phonon_frequency_by_a_learned_potential_in_cm⁻¹": 116, "ratio_of_the_lowest_phonon_gap's_upper_edge_to_its_lower_(1_if_there_is_no_gap)_by_a_learned_potential": 1, "zero-point_energy_by_a_learned_potential_in_meV_per_atom": 21.6, "vibrational_entropy_at_298_K_by_a_learned_potential_in_J/(K·mol_of_atoms)": 44.4, "harmonic_heat_capacity_at_298_K_by_a_learned_potential_in_J/(K·mol_of_atoms)": 24.1}, "structure": {"origin_choice": 2, "cell": {"a": 6.566}, "sites": [["Sn", "8a", 0.125, 0.125, 0.125]], "relaxed_in": "r²SCAN", "starting_structure": "a measured one from the Crystallography Open Database"}, "notes_on_the_results": {"notes": ["Harmonic phonons in the learned potential PET-OMAD, which learned PBEsol, from moving each atom in a supercell at least 22 Å across. The potential itself relaxed the crystal, to 34.79 Å³ per atom, and every value here is for that structure, which DFT didn't relax.", "Stability: no mode is imaginary at the wavevectors that were calculated, and the interpolation finds none between them, though it can miss a weak instability to a uniform strain.", "At Γ the optical modes are at 183 (×3) cm⁻¹. No mode elsewhere is higher.", "On the zone's boundary, where a wave doubles the cell, the lowest mode at each point is 32 cm⁻¹ at L and 35 cm⁻¹ at X. The softest moves the atoms mostly across the wavevector.", "The spectrum has no gap wider than 6 cm⁻¹.", "The mean frequency is 116 cm⁻¹. At 298 K the root-mean-square displacement along one axis is 0.128 Å.", "The zero-point energy is 21.6 meV per atom, and the vibrational free energy, with it, is −58 meV per atom at 298 K, −226 at 600 K and −510 at 1000 K. At 298 K the entropy is 44.4 and the heat capacity at constant volume 24.1 J/(K·mol of atoms), which is 97% of 3R. These leave out anharmonicity, thermal expansion and any part of the electrons or spins.", "Along (ζ, 0, 0), ζ = 0: 0 (×3), 183 (×3); ζ = 1/4*: 25 (×2), 42, 180 (×2), 182; ζ = 1/2: 37 (×2), 82, 174 (×2), 177; ζ = 3/4*: 36 (×2), 116, 166, 172 (×2); ζ = 1: 35 (×2), 146 (×2), 173 (×2).", "Along (ζ, ζ, 0), ζ = 0: as above; ζ = 1/4: 25, 34, 60, 175, 179, 180; ζ = 1/2: 39, 51, 101, 155, 175, 179; ζ = 3/4: 38, 50, 131, 139, 173, 178; ζ = 1: 35 (×2), 146 (×2), 173 (×2).", "Along (ζ, ζ, ζ), ζ = 0: as above; ζ = 1/8*: 18 (×2), 40, 180, 182 (×2); ζ = 1/4*: 28 (×2), 77, 173, 179 (×2); ζ = 3/8*: 32 (×2), 109, 164, 177 (×2); ζ = 1/2: 32 (×2), 128, 155, 177 (×2)."]}, "run_times": {"this_calculation": ["The learned potential PET-OMAD, relaxation, and finite-displacement phonons in a supercell (256 atoms, 12 displacements): 20 s on 4 vCPUs (AMD EPYC).", "phonopy, phonon spectrum and thermal properties from given force constants (2 atoms): 2 s on 4 vCPUs (AMD EPYC).", "phonopy, phonon dispersion from given force constants (2 atoms): 2 s on 4 vCPUs (AMD EPYC).", "Together these used 96 vCPU-seconds."]}}